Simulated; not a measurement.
{"formula": "Sc4NbN5", "space_group": "Immm", "property": "Bader charges", "method": {"name": "r²SCAN, with Bader's analysis of the density", "program": "our DFT code", "known_error": "In our tests on over 100 crystals, our DFT code's and VASP's mean charges of an element differed by 0.01 e in the median, and by about 0.3 e at most, in perchlorates, where our DFT code's match a calculation with all the electrons."}, "notes": ["Sites are numbered by element in the order of the structure's list, and are given only where an element's atoms differ by 0.05 e or more.", "A Bader charge is not an oxidation state: in a salt it's usually smaller, and in an alloy it also counts how the atoms share the space.", "Our own script averages the atoms' charges, and gives any maximum of the density on a bond between two like atoms of a non-metal or metalloid to those atoms.", "Electrons between the atoms, as in an electride, count as an atom's unless the density has a maximum there."], "structure": {"cell": {"a": 3.152, "b": 4.45, "c": 15.842}, "sites": [["Sc", "4i", 0, 0, 0.1994], ["Sc", "4i", 0, 0, 0.3995], ["Nb", "2a", 0, 0, 0], ["N", "2d", 0.5, 0, 0.5], ["N", "4j", 0.5, 0, 0.0985], ["N", "4j", 0.5, 0, 0.3003]], "relaxed_in": "r²SCAN", "starting_structure": "a calculated one from the Alexandria database"}, "values": {"mean_charges_e": {"Sc": 1.84, "Nb": 1.98, "N": -1.87}, "charges_of_unlike_sites_e": {"N1": -1.84, "N2": -1.85, "N3": -1.9}, "mean_basin_volumes_Å3": {"Sc": 8.6, "Nb": 11.3, "N": 13.1}}, "ground_state": {"method": "r²SCAN", "program": "our DFT code", "energy_above_hull_meV_per_atom": 36, "magnetic_order": "none"}, "run_times": {"this_property": ["Our DFT code, r²SCAN single point with Bader charges (10 atoms, 972 k-points): 23 s on 4 vCPUs (AMD EPYC)."]}}